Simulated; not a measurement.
{"formula": "KLuNiO3", "space_group": "Cmcm", "property": "band gap", "method": {"name": "HSE06, without phonons or spin–orbit coupling", "program": "dft", "known_error": "In our tests on 44 magnetic insulators of 3d metals, HSE06 missed the measured gap, mostly an edge of absorption, by 0.7 eV on average, and was usually too wide."}, "notes": ["Whether the gap is direct is judged in the zone of the magnetic cell, which is twice as large as the crystal's primitive cell and folds its bands.", "Excitations within a partly filled d shell can absorb light far below this gap.", "The remaining notes are on the crystal's structure and ground state.", "r²SCAN+U can choose the wrong magnetic order, or give one to a crystal that really has none."], "values": {"band_gap_eV": 3.42, "gap_type": "indirect, but nearly direct", "least_direct_gap_eV": 3.44, "sizes_of_the_largest_moments_within_atomic_spheres_μB": {"Ni": 1.57}}, "structure": {"cell": {"a": 3.401, "b": 12.431, "c": 8.915}, "sites": [["K", "4c", 0, 0.293, 0.25], ["Lu", "4a", 0, 0, 0], ["Ni", "4c", 0, 0.5662, 0.25], ["O", "4c", 0, 0.9741, 0.25], ["O", "8f", 0, 0.3889, 0.5455]], "relaxed_in": "r²SCAN+U (U = 2.4 eV on Ni)", "starting_structure": "a calculated one from the Open Quantum Materials Database"}, "ground_state": {"method": "r²SCAN+U", "program": "dft", "energy_above_hull_meV_per_atom": 186, "band_gap_eV": 2.24, "magnetic_order": "antiferromagnetic"}, "run_times": {"this_property": ["HSE06 single point with band energies (24 atoms, 20 k-points, bands at 6 k-points, spin-polarised): 46 s on 16 vCPUs (AMD EPYC)."]}}